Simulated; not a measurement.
{"step": "ZrCp2Cl* + AlH3Cl* → ZrHCp2Cl* + AlH2Cl*", "abbreviations": {"Cp": "cyclopentadienyl, C5H5"}, "face": "D0₂₃-ZrAl₃(110)", "about": "Part of a network of reactions for the thermal atomic layer deposition of ZrAl3 on itself. The slab was cut from the crystal at rev-vdW-DF2's lattice (a = 4.007, c = 17.296 Å), and is 8.6 Å thick, with its lowest 57% of atoms held and Al outermost. In rev-vdW-DF2 it had the lowest surface energy of 26 endings of 5 low-index faces that aren't polar, each in its smallest cell, at chemical potentials midway between those of the film's equilibria with its two neighbouring solids. In rev-vdW-DF2's tests of this slab with Cl, CO and an adatom, a finer k-mesh than the energies' moved an energy of adsorption by up to 0.03 eV (1.9%), a wider cell (where the site was the same) by 0.01 eV (0.7%), and more held layers by 0.05 eV (3.6%), where the percentages are of those energies' mean size. The film is taken to be this form of the crystal, though it may grow in another, or be amorphous.", "method": "Plane-wave PAW DFT in our DFT code. rev-vdW-DF2 made the structures and vibrations, from starts that learned potentials proposed, and r²SCAN+rVV10, optB88-vdW and RPBE are single points on those structures. optB88-vdW is close kin to rev-vdW-DF2, so their agreement shows little, and RPBE has no dispersion, so it binds large fragments too weakly. A star marks what is adsorbed. Each fragment is alone in its cell on a clean face, where a film that grows is crowded and rough. Energies are electronic, with no zero-point energy unless they say so. The slab is Al110Zr30, with its lowest 80 atoms held, in a cell of 2.45 nm² by 27.5 Å, with a dipole correction. Its k-mesh is 2×2 shifted for structures and 2×2 shifted for energies, which are extrapolated from a Gaussian smearing of 0.2 eV. Each energy had a search for lower electronic states. rev-vdW-DF2's also tested for a magnet, and the other methods have spin only where it found one. Wavenumbers are with the slab held still, so by the reduced mass the stretch of a bond to one of its atoms is too low, by up to about half where that atom is much the lighter. Reactants and products are each at their lowest found, and apart, from runs that aren't among those timed here. Atoms count as bonded within 1.22 times the sum of their covalent radii plus 0.1 Å, and hollows of different stacking aren't told apart.", "search": "The learned potential PET-MAD began 18 scans and 40 guesses with the bonds half made, and refined the lowest, which it also tried at 24 other places. Another learned potential climbed from 32 copies of the lowest tops. DFT tried 4 of the lowest paths, and a lower one may exist. Moves between sites and conformers are taken to be faster than the step. One calculator jumped between all these structures, which is the likely cause of any warning on its trajectory's energy.", "known_errors": ["Against 15 barriers of small molecules on Ru, Rh, Ir and NiAl, derived from measurements (three are those of functionals that match molecular beams, one of them RPBE), the mean absolute error was 0.41 eV (46% of the mean size) in rev-vdW-DF2, 0.50 (55%) in r²SCAN+rVV10, 0.35 (39%) in optB88-vdW and 0.16 (18%) in RPBE. On average rev-vdW-DF2 put the 7 from the gas 0.56 eV (77%) too low, the 5 splittings on the surface 0.29 eV (31%) too low and the 3 recombinations 0.28 eV (22%) too high. In rev-vdW-DF2, 29 differences between them of over 0.2 eV (0.87 on average) were 58% off, and 86% had the right sign. So rev-vdW-DF2 missed our pass mark (0.2 eV and 25%, with differences under 50% off and 85% right in sign). RPBE met it. Trends between faces are barely tested. No measured case had a halogen, a precursor or a large ligand, or was on Mo or a silicide.", "In all 26 whole reactions that were checked against tabulated enthalpies (of metal halides, carbonyls and RuO₄), all four methods put the way from the gaseous precursor to the film too far uphill, by a mean 1.6 to 1.9 eV a molecule (47% to 57% of the mean size). Their spread doesn't show this error, and how it's shared among the steps is unknown.", "A random 162 steps were searched again on PET-MAD alone, about three times as hard and from another seed. In rev-vdW-DF2 its top was over 0.1 eV lower (about 14% of a typical barrier) in 24, and that much higher in 11. Only 10 of the lower ones were converged saddles that lead to the products, and those were at most 0.5 eV lower.", "As a test of the program alone, VASP made r²SCAN+rVV10 single points on the same structures for 1099 steps of smaller fragments without spin. Its barriers differed from our DFT code's by a mean 0.004 eV (0.6% of their mean size), and by at most 0.03."], "outcome": "On the lowest proposed path DFT couldn't converge this step's saddle, so the barrier is only an estimate, which may be too high or too low. The top is no stationary point: DFT relaxed it with its reacting coordinates held where PET-MAD's path was highest, and with springs on any other bond within the adsorbate that was about to part. ", "reaction_energy_eV": {"rev-vdW-DF2": -0.51, "r²SCAN+rVV10": -0.58, "optB88-vdW": -0.52, "RPBE": -0.61, "range": "0.10 eV, 18% of their mean size (0.07 eV without RPBE)", "signs": "agree"}, "in_rev-vdW-DF2": {"apart": {"ZrCp2Cl*": "Zr to 1 Al; Cl to 1 Al", "AlH3Cl*": "Al to 4 Al and 1 Zr; Cl to 1 Al; H to 1 Al (×3)", "AlH2Cl*": "Al to 2 Al and 1 Zr; H to 1 Al (×2)", "ZrHCp2Cl*": "Zr to 2 Al; Cl to 1 Al; H to 1 Al"}, "at_the_top": {"bonds_to_the_slab_Å": {"Zr1–Al(s)": [3.12, 3.19], "Al23–Al(s)": [2.69, 2.76], "Al23–Zr(s)": [2.96], "Cl24–Al(s)": [2.28], "H25–Al(s)": [1.74], "H26–Al(s)": [1.83], "H27–Al(s)": [1.71]}, "own_bonds_Å": {"Zr1–C2": 2.52, "Zr1–C4": 2.53, "C2–C4": 1.42, "Zr1–C6": 2.56, "C4–C6": 1.43, "Zr1–C8": 2.53, "C6–C8": 1.41, "Zr1–C10": 2.5, "C2–C10": 1.42, "C8–C10": 1.43, "Zr1–C12": 2.51, "Zr1–C14": 2.47, "C12–C14": 1.42, "Zr1–C16": 2.48, "C14–C16": 1.43, "Zr1–C18": 2.53, "C16–C18": 1.41, "Zr1–C20": 2.54, "C12–C20": 1.43, "C18–C20": 1.42, "Zr1–Cl22": 2.7, "Cl22–Al23": 2.29, "Al23–Cl24": 2.71, "Al23–H25": 1.8, "Al23–H26": 1.74, "Al23–H27": 1.83}, "bader_charge_e": -1.75, "bader_charges_e": {"Zr1": 1.67, "C2": -0.12, "C4": -0.17, "C6": -0.17, "C8": -0.15, "C10": -0.15, "C12": -0.17, "C14": -0.15, "C16": -0.15, "C18": -0.12, "C20": -0.19, "Cl22": -0.77, "Al23": 1.71, "Cl24": -0.85}, "work_function_eV": {"clean": 4.21, "with_it": 3.9}, "d_band_centre_of_the_bonded_atoms_when_clean_eV": 1.24, "largest_move_of_a_slab_atom_Å": 0.18, "wavenumbers_cm-1": "792i 15i 40 46 58 66 72 79 91 93 121 143 146 163 169 194 250 261 263 269 278 314 317 338 349 507 538 589 591 595 598 655 771 779 782 791 796 804 825 828 829 831 871 879 892 893 987 990 999 1007 1008 1034 1045 1050 1054 1056 1114 1120 1242 1246 1276 1345 1355 1365 1367 1414 1419 1424 1428 1440 1493 3102 3107 3117 3119 3129 3133 3141 3144 3155 3157"}}, "notes": ["Whatever has over nine atoms other than H is in a wider cell than the rest. Each energy is taken against its own cell's clean slab.", "Past the top further bonds part, to give ZrHCp2* + AlH2Cl* + Cl*, so the path doesn't end at the equation's products, and any backward rate follows only from detailed balance."], "run_times": ["a search for a fragment's poses with the learned potential PET-MAD (162 atoms): 1,431 s on 16 vCPUs (Intel Xeon).", "a search for a step's saddles with the learned potential PET-MAD (167 atoms): 3,439 s on 16 vCPUs (Intel Xeon).", "rev-vdW-DF2 search for a saddle and its ends in our DFT code, with the learned potential PET-MAD choosing the steps (167 atoms): 7,419 s on 16 vCPUs (AMD EPYC).", "rev-vdW-DF2 relaxation of a slab in our DFT code (140 atoms): 65 s on 16 vCPUs (AMD EPYC).", "rev-vdW-DF2 single point on a slab in our DFT code, with a search for lower electronic states, 3 runs (140 to 167 atoms): 54 to 962 s each on 16 vCPUs (AMD EPYC, Intel Xeon).", "r²SCAN+rVV10 single point on a slab in our DFT code, with a search for lower electronic states, 2 runs (140 to 167 atoms): 157 to 318 s each on 16 vCPUs (AMD EPYC, Intel Xeon).", "optB88-vdW single point on a slab in our DFT code, with a search for lower electronic states, 2 runs (140 to 167 atoms): 87 to 285 s each on 16 vCPUs (Intel Xeon).", "RPBE single point on a slab in our DFT code, with a search for lower electronic states, 2 runs (140 to 167 atoms): 33 to 84 s each on 16 vCPUs (AMD EPYC, Intel Xeon).", "searches for saddles and their ends with a learned potential, and not DFT (167 atoms): 24 s on one shared H100.", "rev-vdW-DF2 force constants of an adsorbate by finite differences in our DFT code, 5 runs (167 atoms): 970 to 1,697 s each on 16 vCPUs (AMD EPYC)."]}